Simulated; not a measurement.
{"formula": "Ag2Au2In", "space_group": "C2/c", "property": "electric field gradients and quadrupole couplings", "method": {"name": "r²SCAN", "program": "dft", "known_error": "These runs use's own PAW data, which differ from the ground state's."}, "notes": ["The gradients are for atoms at rest. Vzz is the tensor's principal value of largest size. A coupling is the size of eQVzz/h, for the isotope's tabulated quadrupole moment Q (Stone, IAEA, INDC(NDS)-0833, 2021).", "Spin–orbit coupling is left out, which can move the gradients at and beside Au and In. In our tests it moved some heavy elements' by next to nothing, and Bi's in Bi₂Se₃ by over half."], "caution": "Some of these results are doubtful; see the notes after them.", "values": {"sites": {"Ag": {"Vzz_1e21_V_per_m2": 1.9, "asymmetry": 0.83}, "Au": {"Vzz_1e21_V_per_m2": -4.97, "asymmetry": 0.95, "Vzz_axis": "at 76° to its shortest bond (to In)", "isotope": "197Au", "quadrupole_coupling_size_MHz": 65.8, "highest_NQR_line_MHz": 37.5}, "In": {"Vzz_1e21_V_per_m2": -1.35, "asymmetry": 0.1, "isotope": "115In", "quadrupole_coupling_size_MHz": 25.2, "highest_NQR_line_MHz": 4.19}}}, "structure": {"cell": {"a": 9.944, "b": 5.216, "c": 7.65, "beta": 113.69}, "sites": [["Ag", "8f", 0.1023, 0.151, 0.4492], ["Au", "8f", 0.1979, 0.334, 0.152], ["In", "4e", 0, 0.6492, 0.25]], "relaxed_in": "r²SCAN", "starting_structure": "a calculated one from the Alexandria database"}, "ground_state": {"method": "r²SCAN", "program": "dft", "energy_above_hull_meV_per_atom": 20, "magnetic_order": "none"}, "notes_on_the_results": {"notes": ["At Au, a coarser mesh of k-points changes the gradient by 6%.", "By Löwdin's projections in the DFT code, Au's d orbitals hold 9.74 electrons, and dxy + dx²−y² − (dxz + dyz)/2 − dz² is −0.03, with z along the axis of Vzz. These counts move charge from anions to cations, so they compare only between sites with like neighbours, and to about 0.03 electron. A positive imbalance makes Vzz more positive, but uneven p orbitals, which aren't counted, often outweigh it.", "The gradient at Au is less sure than the known error says. Those of linear gold(I) were 11 to 38% too small, and those of square-planar gold(III) up to 1.9 mm/s off, most of all where the measured one is near zero.", "At Ag and In, a coarser mesh of k-points may change the gradient by up to a quarter, or by 0.04 × 10²¹ V/m² where it is small.", "Where the asymmetry is near 1, Vzz's sign and axis say little."]}, "run_times": {"this_property": ["r²SCAN single point with electric field gradients (10 atoms, 2,304 k-points): 96 s on 16 vCPUs (Intel Xeon).", "r²SCAN single point with electric field gradients on a coarser k-mesh as a check (10 atoms, 1,008 k-points): 30 s on 16 vCPUs (Intel Xeon).", "r²SCAN single point (10 atoms, 540 k-points): 23 s on 16 vCPUs (AMD EPYC).", "Together these used 40 vCPU-minutes."]}}